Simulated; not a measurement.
{"formula": "MoRh4Pt4", "space_group": "I4/mmm", "property": "electric field gradients and quadrupole couplings", "method": {"name": "r²SCAN", "program": "dft", "known_error": "These runs use's own PAW data, which differ from the ground state's."}, "notes": ["The gradients are for atoms at rest. Vzz is the tensor's principal value of largest size. A coupling is the size of eQVzz/h, for the isotope's tabulated quadrupole moment Q (Stone, IAEA, INDC(NDS)-0833, 2021).", "Spin–orbit coupling is left out, which can move the gradients at and beside Pt. In our tests it moved some heavy elements' by next to nothing, and Bi's in Bi₂Se₃ by over half.", "We haven't compared a gradient at Pt with measurement, so the known error doesn't cover it."], "caution": "Some of these results are doubtful; see the notes after them.", "structure": {"cell": {"a": 8.196, "c": 3.893}, "sites": [["Mo", "2a", 0, 0, 0], ["Rh", "8i", 0.3316, 0, 0], ["Pt", "8h", 0.336, 0.336, 0]], "relaxed_in": "r²SCAN", "starting_structure": "a guess, made by putting other elements into another crystal's structure, and relaxing or resizing it with learned potentials"}, "values": {"sites": {"Mo": {"Vzz_1e21_V_per_m2": -2.51, "asymmetry": 0.0, "isotope": "95Mo", "quadrupole_coupling_size_MHz": 1.34, "highest_NQR_line_MHz": 0.401}, "Rh": {"Vzz_1e21_V_per_m2": 0.24, "asymmetry": 0.94}, "Pt": {"Vzz_1e21_V_per_m2": -3.28, "asymmetry": 0.49, "Vzz_axis": "at right angles to c"}}}, "ground_state": {"method": "r²SCAN", "program": "dft", "energy_above_hull_meV_per_atom": 9, "magnetic_order": "none"}, "notes_on_the_results": {"notes": ["By Löwdin's projections in the DFT code, Pt's d orbitals hold 8.86 electrons, and dxy + dx²−y² − (dxz + dyz)/2 − dz² is 0.00, with z along the axis of Vzz. These counts move charge from anions to cations, so they compare only between sites with like neighbours, and to about 0.03 electron. A positive imbalance makes Vzz more positive, but uneven p orbitals, which aren't counted, often outweigh it.", "The gradient at Pt is what is left of large parts that cancel.", "At Mo and Rh, a coarser mesh of k-points may change the gradient by up to a quarter, or by 0.04 × 10²¹ V/m² where it is small.", "Where the asymmetry is near 1, Vzz's sign and axis say little."]}, "run_times": {"this_property": ["r²SCAN single point with electric field gradients (9 atoms, 3,000 k-points): 69 s on 4 vCPUs (Intel Xeon).", "r²SCAN single point with electric field gradients on a coarser k-mesh as a check (9 atoms, 1,536 k-points): 60 s on 4 vCPUs (Intel Xeon).", "r²SCAN single point (9 atoms, 648 k-points): 18 s on 4 vCPUs (AMD EPYC).", "Together these used 9.8 vCPU-minutes."]}}